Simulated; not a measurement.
{"material": "amorphous Ni₆₈Ti₁₂Ta₁₁N₉", "nominal_atomic_percent": {"N": 9.0, "Ni": 68.0, "Ta": 11.0, "Ti": 12.0}, "how_its_cells_were_made": "The learned potential PET-MAD-S 1.6 cooled 6 melts of about 100 atoms (starting temperature 3100 to 3700 K) at 68 to 230 K/ps, with its pressure corrected to DFT's, to 45% of their starting temperature, and then to 300 K in a few ps. VASP, in r²SCAN at one k-point, without spin, then relaxed each glass's atoms and volume at 0 K. Springs keep nitrogen atoms from pairing while a cell is hot, so a real melt might lose that nitrogen as gas. So fast a quench leaves more disorder than a real glass has, and the composition may really crystallise or unmix.", "cell": "Number 1 of 6. One cell's values scatter about the glass's.", "atoms_in_the_cell": {"N": 9, "Ni": 68, "Ta": 11, "Ti": 12}, "structure": {"method": "A learned potential's quench, relaxed in r²SCAN by VASP.", "cubic_cell_side_angstrom": 10.508, "positions_angstrom": {"N": [[4.38, 7.7, 5.76], [4.31, 4.02, 10.07], [3.89, 5.64, 7.78], [6.28, 5.66, 8.82], [6.68, 5.78, 1.16], [1.56, 8.2, 5.06], [5.63, 8.35, 8.5], [8.16, 7.42, 9.85], [2.71, 8.51, 7.77]], "Ni": [[1.03, 4.34, 2.81], [10.01, 9.9, 8.43], [9.48, 3.47, 1.9], [9.96, 2.14, 3.83], [0.93, 3.5, 8.77], [9.79, 7.4, 7.6], [2.81, 5.42, 1.53], [2.78, 0.64, 5.69], [2.08, 0.63, 0.52], [9.74, 8.19, 2.2], [4.23, 6.01, 4.63], [0.18, 6.98, 5.44], [6.51, 0.44, 1.32], [3.63, 7.49, 2.5], [7.52, 2.61, 0.84], [8.9, 0.98, 1.9], [0.01, 0.82, 6.03], [0.47, 6.29, 1.3], [6.75, 4.41, 10.19], [6.05, 0.77, 7.93], [8.38, 0.92, 4.85], [6.82, 9.81, 5.83], [2.46, 2.7, 1.74], [3.86, 0.34, 9.29], [3.9, 8.08, 9.27], [10.29, 10.14, 0.47], [0.06, 5.66, 9.41], [5.7, 3.95, 4.1], [1.67, 1.0, 8.17], [3.44, 4.24, 3.36], [2.25, 7.42, 0.36], [7.64, 7.41, 6.34], [7.94, 9.0, 0.61], [3.93, 3.27, 5.54], [8.28, 0.67, 7.2], [7.51, 2.84, 8.25], [1.76, 9.45, 9.48], [2.74, 4.15, 7.35], [6.82, 1.97, 3.12], [8.89, 5.53, 5.88], [4.34, 1.22, 1.24], [8.69, 7.78, 4.31], [5.79, 8.73, 1.97], [7.49, 7.15, 2.4], [7.11, 5.81, 4.4], [0.69, 0.89, 2.35], [9.45, 5.73, 3.22], [9.97, 1.78, 8.37], [5.69, 2.04, 9.87], [1.44, 7.33, 8.56], [1.27, 2.71, 6.5], [5.33, 10.42, 3.92], [4.37, 2.04, 3.54], [0.48, 5.19, 7.1], [3.91, 1.81, 7.41], [7.26, 4.44, 2.35], [2.03, 4.86, 5.14], [9.21, 3.68, 9.83], [10.43, 4.23, 4.84], [5.86, 9.73, 9.91], [6.83, 4.32, 6.24], [1.48, 9.02, 1.97], [8.12, 3.52, 4.37], [0.97, 4.13, 0.49], [2.9, 0.31, 2.97], [5.32, 5.98, 2.43], [9.24, 9.27, 6.09], [0.13, 1.96, 0.16]], "Ta": [[5.92, 7.89, 4.4], [8.22, 5.51, 8.25], [3.74, 9.35, 0.9], [6.13, 1.89, 5.65], [2.66, 6.76, 6.48], [4.53, 9.55, 7.08], [1.83, 2.34, 4.16], [8.11, 0.81, 9.83], [7.78, 9.78, 3.16], [2.78, 5.4, 9.54], [5.17, 3.96, 8.11]], "Ti": [[3.25, 8.96, 4.37], [2.95, 2.53, 9.77], [1.33, 9.4, 6.76], [1.48, 6.75, 3.45], [4.97, 3.59, 1.45], [8.72, 5.73, 0.74], [6.23, 7.1, 10.26], [5.56, 6.74, 7.3], [10.09, 8.0, 10.1], [7.65, 8.8, 8.27], [0.29, 9.66, 4.07], [9.19, 3.06, 6.52]]}}, "density": {"method": "The volume that VASP's r²SCAN gave after the learned potential's quench.", "known_error": "Against 31 measured amorphous metals it was 3% high on average, and its root-mean-square error in a change was 9%.", "g_per_cm3": 9.56}, "resistivity": {"method": "Calculated by the Kubo–Greenwood formula, in r²SCAN without spin, by our plane-wave PAW DFT code, at 500 eV on a shifted 3×3×3 mesh. The formula's delta function is broadened to a half-width of 0.1 eV at 1/e of its height. The conductivity is averaged over the axes. The structure is VASP's relaxed one, with no thermal motion, so the temperature enters only by the Fermi function. Spin–orbit coupling, localisation beyond the cell, and a real sample's impurities, voids and surfaces are left out.", "known_error": "It narrowly missed our bar on 93 measured amorphous metals with under 40% of Mn, Fe and Co. It was about 10% low on average, and the root-mean-square error of the logarithm was 26% (32% among films), against 53% for one constant. By a split made afterwards, the 71 that are based on transition metals give 21% against 28%, with 83% of clearly different pairs in the right order, where our bar is 85%. All ten that measure over 300 µΩ cm came out at 0.4 to 0.7 of that. Only one of the 93 held nitrogen, and none was a boride or phosphide of an early transition metal.", "cautions": ["Some of these results are doubtful; see the notes after them."], "at_300_k_microohm_cm": 166.0, "at_other_broadenings_microohm_cm": {"0.05 eV": 165.0, "0.2 eV": 158.0, "0.4 eV": 150.0}, "notes_on_the_results": {"cautions": ["In this cell, the program found no broadening at which the conductivity is level at 300 K.", "Among the checked alloys that were calculated at 100 to 200 µΩ cm, one constant did as well as this method (22%), so a small difference from another such alloy may not be real."]}}, "density_of_states": {"method": "Our sums over the same levels, in r²SCAN without spin, by our plane-wave PAW DFT code, each broadened by exp(−x²/s²) with s = 0.15 eV, and counting both spins.", "known_error": "It wasn't checked against measurements. A measured Sommerfeld coefficient is larger than the bare one, by the electrons' coupling to vibrations and spins.", "at_the_fermi_level_per_ev_and_atom": 0.74}, "run_times": ["r²SCAN ground state and Kubo–Greenwood sums in our DFT code (100 atoms): 261 s on 16 vCPUs (AMD EPYC)."]}